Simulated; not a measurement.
{"formula": "Ba2InGaO5", "space_group": "Imma", "property": "electric field gradients and quadrupole couplings", "method": {"name": "r²SCAN", "program": "dft", "known_error": "In our tests on 74 crystals, 83 quadrupole couplings of various elements lay typically 10% from the measured ones, and within 25% four times in five, though small ones can be far off."}, "notes": ["The gradients are for atoms at rest. Vzz is the tensor's principal value of largest size. A coupling is the size of eQVzz/h, for the isotope's tabulated quadrupole moment Q (Stone, IAEA, INDC(NDS)-0833, 2021). A site's number counts its element's sites in the structure's order.", "Spin–orbit coupling is left out, which can move the gradients at and beside In. In our tests it moved some heavy elements' by next to nothing, and Bi's in Bi₂Se₃ by over half.", "The remaining notes are on the crystal's structure and ground state.", "The gap of an oxide of Zn, Cd, In or tetravalent Sn in r²SCAN is often half the real one."], "values": {"sites": {"Ba": {"Vzz_1e21_V_per_m2": 10.3, "asymmetry": 0.65, "isotope": "137Ba", "quadrupole_coupling_size_MHz": 58.7, "highest_NQR_line_MHz": 31.3}, "In": {"Vzz_1e21_V_per_m2": 12.5, "asymmetry": 0.19, "isotope": "115In", "quadrupole_coupling_size_MHz": 233, "highest_NQR_line_MHz": 38.8}, "Ga": {"Vzz_1e21_V_per_m2": -8.4, "asymmetry": 0.09, "Vzz_axis": "along b", "isotope": "69Ga", "quadrupole_coupling_size_MHz": 34.7, "highest_NQR_line_MHz": 17.4}, "O1": {"Vzz_1e21_V_per_m2": 8.68, "asymmetry": 0.33, "isotope": "17O", "quadrupole_coupling_size_MHz": 5.37, "highest_NQR_line_MHz": 1.58}, "O2": {"Vzz_1e21_V_per_m2": 8.08, "asymmetry": 0.01, "isotope": "17O", "quadrupole_coupling_size_MHz": 5.0, "highest_NQR_line_MHz": 1.5}, "O3": {"Vzz_1e21_V_per_m2": 8.15, "asymmetry": 0.06, "isotope": "17O", "quadrupole_coupling_size_MHz": 5.04, "highest_NQR_line_MHz": 1.51}}}, "structure": {"cell": {"a": 5.939, "b": 15.535, "c": 6.136}, "sites": [["Ba", "8h", 0, 0.1191, 0.5057], ["In", "4a", 0, 0, 0], ["Ga", "4e", 0, 0.25, 0.0651], ["O", "4c", 0.25, 0.25, 0.25], ["O", "8g", 0.25, 0.0113, 0.25], ["O", "8h", 0, 0.1459, 0.9296]], "relaxed_in": "r²SCAN", "starting_structure": "a calculated one from the Materials Project"}, "ground_state": {"method": "r²SCAN", "program": "dft", "energy_above_hull_meV_per_atom": 0, "magnetic_order": "none"}, "notes_on_the_results": {"notes": ["By Löwdin's projections, Ga's p orbital along the axis of Vzz holds 0.48 electrons, and the two across it 0.45 each on average. These counts move charge from anions to cations, so they compare only between sites with like neighbours, and to about 0.03 electron. So small an imbalance says little about the gradient.", "The remaining notes are on the crystal's structure and ground state.", "The crystal's relaxation began in space group Ima2 with 18 atoms in the primitive cell, and ended within 0.03 Å of the higher symmetry of space group Imma."]}, "run_times": {"this_property": ["r²SCAN single point with electric field gradients (18 atoms, 144 k-points): 16 s on 4 vCPUs (AMD EPYC).", "r²SCAN single point (18 atoms, 144 k-points): 20 s on 4 vCPUs (AMD EPYC).", "Together these used 2.4 vCPU-minutes."]}}